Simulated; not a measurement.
{"formula": "TlBaVS4", "space_group": "P2_1/m", "property": "band gap", "method": {"name": "HSE06, without phonons or spin–orbit coupling, but for the values that name the coupling", "program": "dft", "known_error": "We have no test on such crystals, and in our tests on other compounds of early transition metals HSE06 was usually wider than the measured gap, mostly an edge of absorption, by 0.4 to 1.0 eV."}, "notes": ["HSE06's band edges were sought on its k-mesh, at points where the ground state's bands lie at or near their edges, and where its own levels pointed to a narrower gap. So a place that symmetry doesn't fix is usually taken from those bands, and is only rough.", "The change that spin–orbit coupling makes to the gap is from HSE06 made self-consistent with it.", "Coordinates of k are in the reciprocal axes of the conventional cell."], "structure": {"cell": {"a": 6.699, "b": 6.687, "c": 8.938, "beta": 108.2}, "sites": [["Tl", "2e", 0.1961, 0.25, 0.425], ["Ba", "2e", 0.2774, 0.25, 0.9676], ["V", "2e", 0.682, 0.25, 0.7819], ["S", "2e", 0.8363, 0.25, 0.0347], ["S", "2e", 0.9023, 0.25, 0.6544], ["S", "4f", 0.5205, 0.0034, 0.2785]], "relaxed_in": "r²SCAN+rVV10", "starting_structure": "a calculated one from the Alexandria database"}, "values": {"band_gap_eV": 2.44, "gap_type": "indirect", "valence_top_at": "zone-boundary point k = (0.5, 0, 0)", "conduction_bottom_at": "Γ", "least_direct_gap_eV": 2.58, "least_direct_gap_at": "near k = (0.16, 0, 0.03)", "band_gap_with_spin_orbit_eV": 2.43, "least_direct_gap_with_spin_orbit_eV": 2.56}, "ground_state": {"method": "r²SCAN+rVV10", "program": "dft", "energy_above_hull_meV_per_atom": 0, "band_gap_eV": 1.75, "band_gap_with_spin_orbit_eV": 1.74, "magnetic_order": "none"}, "run_times": {"this_property": ["HSE06 single point with band energies, 2 runs (14 atoms): 17 s (12 k-points, bands at 2 k-points) and 22 s (24 k-points, bands at 7 k-points) on 16 vCPUs (Intel Xeon).", "HSE06+SOC single point with band energies (14 atoms, 12 k-points, bands at 2 k-points): 2.9 min on 16 vCPUs (Intel Xeon).", "Together these used 56 vCPU-minutes."]}}